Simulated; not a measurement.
{"formula": "Sc2ZrC2", "space_group": "R-3m", "property": "Bader charges", "method": {"name": "r²SCAN, with Bader's analysis of the density", "program": "our DFT code", "known_error": "In our tests on over 100 crystals, our DFT code's and VASP's mean charges of an element differed by 0.01 e in the median, and by about 0.3 e at most, in perchlorates, where our DFT code's match a calculation with all the electrons."}, "notes": ["A Bader charge is not an oxidation state: in a salt it's usually smaller, and in an alloy it also counts how the atoms share the space.", "Our own script averages the atoms' charges, and gives any maximum of the density on a bond between two like atoms of a non-metal or metalloid to those atoms.", "Electrons between the atoms, as in an electride, count as an atom's unless the density has a maximum there."], "values": {"mean_charges_e": {"Sc": 1.24, "Zr": 1.98, "C": -2.23}, "mean_basin_volumes_Å3": {"Sc": 17.4, "Zr": 11.8, "C": 17.4}}, "structure": {"cell": {"a": 3.331, "c": 25.391}, "sites": [["Sc", "6c", 0, 0, 0.2324], ["Zr", "3a", 0, 0, 0], ["C", "6c", 0, 0, 0.3887]], "relaxed_in": "r²SCAN", "starting_structure": "a calculated one, made by putting other elements into a structure from the Materials Project or the Crystallography Open Database and relaxing it with the learned potential PET-OMat"}, "ground_state": {"method": "r²SCAN", "program": "our DFT code", "energy_above_hull_meV_per_atom": 8, "magnetic_order": "none"}, "run_times": {"this_property": ["Our DFT code, r²SCAN single point with Bader charges (5 atoms, 1,250 k-points): 13 s on 4 vCPUs (AMD EPYC)."]}}